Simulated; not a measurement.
{"material": "amorphous SiO₂/largely crystalline HfO₂ with an oxide layer of Al", "family": "dipole layers between amorphous silica and largely crystalline hafnia", "design": {"dopant": "Al", "codopant": null, "share": 50}, "added_cations_1e14_per_cm2": {"Al": 7.26}, "method": "Learned potentials made this structure. NEP89 quenched the two films, and PET-MAD relaxed them, and then, with every mass set to 25 u, melted the middle of the stack at 5000 K, held it at 3200 K for 4.5 ps, cooled it to 1400 K in 9 ps and then to 100 K, and relaxed it. r²SCAN at 500 eV (PAW, Γ point, dipole correction) then relaxed it for up to 12 steps, towards 0.12 eV/Å. Atoms tagged 0 stayed where the potentials put them, and those tagged 2 moved as one body. The undoped stacks' and crystalline oxides' values were calculated beforehand in the DFT code, with the same PAW files. A threshold shift is the vacuum step of a blank, which is the same stack with a layer of HfO₂, less this stack's.", "check_against_measurements": "This method missed its check: for six elements, differences between mean shifts were 0.32 V off, where 0.25 was allowed and predicting no change gives 0.44. That supports a large change's direction, and not its size. The other quantities are unchecked. Measured with Al alone, in other stacks: +40 mV for each 10¹⁴/cm² (Suarez-Segovia et al., IEEE Electron Device Letters), and +0.12 V for 0.56 nm of its oxide (Zheng et al., IEEE Transactions on Electron Devices, 2022).", "limits": "There is no silicon channel, gate metal or fixed charge, and the layer was put at the interface by hand. The potentials have no explicit long-range electrostatics. PET-MAD's energies favour large dipoles more than r²SCAN's do, so it probably exaggerates differences between layers. The slab's free faces can set its gap. The melt's height is fixed by an assumed volume for each oxide, which the added thickness mostly repeats.", "note": "This is one small glass. Its step scatters from glass to glass by 0.6 to 1.2 V, depending on the layer, so only the mean of many is a prediction. A state's shares are as the DFT code divides it among the atoms, and another division would give other shares.", "zero_of_the_shifts": "The blank only adds HfO₂ to HfO₂, which should shift nothing, yet its vacuum step lies 0.26 ± 0.05 V from that of the stack with no layer, for an unknown cause. So the zero of these shifts is unsure by about that much, and those from the blank were mostly more negative than the measured ones.", "threshold_shift_of_all_cells_V": {"mean": 0.183, "standard_error": 0.08, "cells": 128, "mean_from_the_stack_with_no_layer": 0.448}, "r2SCAN": {"vacuum_step_hafnia_less_silica_eV": -2.598, "slab_gap_eV": 3.487, "highest_filled_state_shares": {"Si": 0.01, "O": 0.95, "Hf": 0.02, "Al": 0.02}, "lowest_empty_state_shares": {"Si": 0.0, "O": 0.39, "Hf": 0.61, "Al": 0.0}, "threshold_shift_V": 0.456, "largest_force_left_eV_per_angstrom": 0.071, "dopants": {"Al": {"effective_coordination_number": 3.86, "oxygen_bond_angstrom": 1.762, "share_of_its_oxygens_on_Si": 0.38, "share_of_its_oxygens_on_Hf": 0.62}}, "Si_O_Si_bridges": 42, "oxygens_on_one_Si": 12, "O_O_bonds": 0}, "structure_from_the_learned_potentials": {"cell_angstrom": [10.5, 10.5, 29.0], "elements": "Si Si O O O Si O Si Si O O Si O O Si O O O O O O Si O O Si Si Si Si O O O Si O O O O Si O Si O O O O O Si O O O Si O O Si O Si O O Si O O O Si O Si O O O O O Si O Si O Hf O Hf O O O O O O O O O Hf Hf Hf Hf O O O O O O O Hf Hf Hf O O O O O Hf Hf O O O O Hf O Hf O O O Hf O Hf Hf O Hf O O Hf O O O O Hf Hf Hf O Hf O O O O O Hf O Hf O O O Al O Al O Al O O O O O O Al O Al Al O Al O Al O", "tags": "11010011101110000100101101000010011000100000001101111100010111110011101111111111112121212122211211222122222122221212212212121221212111212111122211111111111111111111", "positions_angstrom": [[8.165, 3.499, 13.414], [5.691, 7.484, 9.727], [6.332, 1.3, 5.427], [4.195, 2.92, 17.767], [5.314, 8.679, 8.634], [4.929, 1.329, 6.281], [5.224, 1.564, 12.468], [7.899, 3.034, 10.524], [0.292, 2.484, 10.704], [9.841, 3.925, 7.154], [6.465, 2.31, 10.3], [8.701, 8.566, 13.389], [4.469, 3.222, 14.987], [1.359, 10.039, 5.674], [8.41, 9.022, 7.621], [3.289, 8.158, 5.854], [5.456, 6.79, 6.65], [7.934, 3.948, 11.873], [3.045, 9.826, 7.866], [9.927, 9.384, 7.192], [4.455, 6.581, 10.248], [8.284, 3.799, 7.616], [1.265, 1.255, 11.149], [0.585, 3.805, 11.628], [10.483, 0.13, 6.319], [1.002, 7.859, 12.887], [7.74, 1.018, 6.201], [6.879, 6.454, 7.345], [4.402, 2.863, 6.361], [0.426, 1.409, 7.189], [9.212, 2.066, 10.725], [3.821, 6.833, 6.633], [3.861, 0.31, 5.59], [4.982, 8.996, 13.73], [5.946, 1.024, 15.319], [8.003, 7.577, 7.016], [0.567, 2.962, 7.58], [3.082, 6.84, 8.111], [1.567, 5.093, 11.685], [7.867, 2.301, 7.188], [8.279, 9.181, 9.213], [9.19, 0.723, 5.448], [6.716, 6.516, 8.964], [3.444, 5.372, 6.006], [4.472, 10.071, 8.64], [1.948, 3.514, 7.006], [7.524, 7.538, 13.662], [4.574, 0.231, 10.16], [2.856, 9.693, 6.236], [0.837, 6.508, 12.018], [7.02, 0.063, 11.181], [3.405, 5.777, 9.297], [6.502, 8.101, 10.945], [9.235, 0.825, 14.215], [8.104, 3.951, 9.207], [0.556, 2.949, 9.198], [3.469, 4.04, 6.956], [1.157, 9.149, 11.908], [7.447, 10.14, 6.983], [10.193, 8.073, 13.84], [5.734, 1.036, 11.043], [10.492, 0.632, 13.24], [3.407, 3.176, 16.275], [2.726, 4.878, 12.804], [3.98, 4.497, 8.461], [5.157, 0.792, 7.814], [2.19, 5.286, 10.199], [8.195, 1.87, 13.524], [1.305, 0.206, 12.406], [7.414, 4.981, 6.92], [7.699, 9.191, 10.737], [8.858, 8.862, 11.794], [7.682, 5.552, 19.641], [0.988, 5.991, 14.752], [7.644, 8.943, 19.188], [0.222, 7.001, 17.294], [8.911, 0.023, 19.741], [6.892, 0.214, 18.209], [9.212, 7.848, 20.002], [5.901, 4.757, 16.841], [2.247, 2.743, 19.908], [5.467, 5.22, 19.512], [2.31, 9.527, 23.564], [5.938, 8.324, 19.989], [2.308, 2.843, 22.039], [2.875, 5.838, 14.494], [5.807, 8.092, 22.045], [0.502, 6.976, 19.331], [4.058, 6.689, 21.559], [5.707, 2.356, 19.842], [9.309, 9.523, 23.569], [7.557, 9.211, 21.752], [2.307, 1.467, 23.511], [7.469, 3.68, 18.717], [2.323, 2.015, 16.149], [4.06, 0.178, 23.136], [10.045, 5.238, 15.764], [5.571, 10.105, 16.491], [2.308, 6.718, 23.514], [0.558, 9.21, 21.749], [0.561, 6.69, 21.558], [5.023, 6.157, 14.499], [0.558, 3.961, 21.746], [5.808, 2.844, 22.039], [7.559, 0.176, 23.137], [2.306, 4.276, 23.566], [7.556, 6.691, 21.558], [2.422, 0.054, 19.579], [4.057, 1.44, 21.555], [7.558, 5.427, 23.138], [0.56, 1.439, 21.553], [9.308, 2.843, 22.039], [9.491, 2.58, 19.96], [5.809, 4.272, 23.568], [4.326, 0.069, 18.089], [4.058, 5.427, 23.14], [7.559, 1.439, 21.554], [2.732, 9.29, 17.845], [0.559, 5.426, 23.137], [9.309, 6.714, 23.512], [0.402, 0.421, 19.702], [4.059, 3.961, 21.751], [0.135, 3.995, 17.182], [9.308, 8.093, 22.043], [9.701, 5.268, 19.521], [4.061, 9.213, 21.748], [9.308, 1.463, 23.508], [8.639, 8.836, 17.211], [2.309, 8.094, 22.042], [3.811, 1.541, 19.401], [0.559, 0.178, 23.135], [2.333, 7.817, 19.98], [3.719, 6.377, 19.404], [9.78, 1.329, 15.635], [5.808, 9.521, 23.573], [6.281, 8.245, 16.028], [9.309, 4.274, 23.566], [0.591, 9.079, 18.705], [7.666, 1.702, 19.391], [0.515, 1.583, 18.148], [0.538, 3.707, 19.014], [5.809, 1.461, 23.506], [7.559, 3.961, 21.749], [5.805, 6.712, 23.514], [0.809, 1.184, 16.426], [2.577, 0.216, 13.385], [5.613, 2.131, 14.038], [3.662, 7.539, 17.838], [7.679, 7.418, 16.679], [2.419, 7.862, 13.797], [9.351, 4.143, 14.233], [1.1, 9.875, 16.458], [7.395, 6.948, 18.352], [3.651, 9.561, 15.956], [6.66, 3.691, 14.091], [10.373, 8.734, 17.072], [1.941, 5.368, 19.21], [3.385, 9.396, 14.172], [5.692, 3.902, 18.3], [8.327, 6.105, 15.866], [5.926, 7.708, 14.296], [2.915, 4.707, 16.179], [5.686, 4.67, 15.192], [8.433, 9.908, 14.285]]}, "structure_after_r2SCAN": {"cell_angstrom": [10.5, 10.5, 29.0], "elements": "Si Si O O O Si O Si Si O O Si O O Si O O O O O O Si O O Si Si Si Si O O O Si O O O O Si O Si O O O O O Si O O O Si O O Si O Si O O Si O O O Si O Si O O O O O Si O Si O Hf O Hf O O O O O O O O O Hf Hf Hf Hf O O O O O O O Hf Hf Hf O O O O O Hf Hf O O O O Hf O Hf O O O Hf O Hf Hf O Hf O O Hf O O O O Hf Hf Hf O Hf O O O O O Hf O Hf O O O Al O Al O Al O O O O O O Al O Al Al O Al O Al O", "tags": "11010011101110000100101101000010011000100000001101111100010111110011101111111111112121212122211211222122222122221212212212121221212111212111122211111111111111111111", "positions_angstrom": [[7.919, 3.432, 13.393], [5.663, 7.467, 9.71], [6.332, 1.3, 5.427], [3.858, 2.805, 17.733], [5.314, 8.679, 8.634], [4.929, 1.329, 6.281], [5.107, 1.506, 12.444], [7.81, 3.038, 10.504], [0.205, 2.504, 10.687], [9.841, 3.925, 7.154], [6.375, 2.316, 10.279], [8.493, 8.503, 13.377], [4.202, 3.11, 14.959], [1.359, 10.039, 5.674], [8.41, 9.022, 7.621], [3.289, 8.158, 5.854], [5.456, 6.79, 6.65], [7.76, 3.935, 11.867], [3.045, 9.826, 7.866], [9.927, 9.384, 7.192], [4.439, 6.555, 10.245], [8.284, 3.799, 7.616], [1.14, 1.267, 11.182], [0.467, 3.836, 11.598], [10.483, 0.13, 6.319], [0.781, 7.846, 12.859], [7.74, 1.018, 6.201], [6.879, 6.454, 7.345], [4.402, 2.863, 6.361], [0.426, 1.409, 7.189], [9.129, 2.084, 10.719], [3.821, 6.833, 6.633], [3.861, 0.31, 5.59], [4.757, 8.968, 13.769], [5.673, 0.948, 15.356], [8.003, 7.577, 7.016], [0.567, 2.962, 7.58], [3.082, 6.84, 8.111], [1.451, 5.119, 11.63], [7.867, 2.301, 7.188], [8.279, 9.181, 9.213], [9.19, 0.723, 5.448], [6.716, 6.516, 8.964], [3.444, 5.372, 6.006], [4.472, 10.071, 8.64], [1.948, 3.514, 7.006], [7.294, 7.497, 13.649], [4.515, 0.219, 10.153], [2.856, 9.693, 6.236], [0.681, 6.519, 11.951], [6.974, 0.077, 11.137], [3.384, 5.769, 9.291], [6.434, 8.116, 10.936], [8.995, 0.776, 14.169], [8.104, 3.951, 9.207], [0.556, 2.949, 9.198], [3.469, 4.04, 6.956], [0.964, 9.156, 11.92], [7.447, 10.14, 6.983], [9.981, 7.999, 13.839], [5.668, 1.029, 11.021], [10.29, 0.62, 13.242], [3.106, 3.085, 16.221], [2.574, 4.91, 12.787], [3.98, 4.497, 8.461], [5.157, 0.792, 7.814], [2.137, 5.309, 10.175], [7.948, 1.8, 13.469], [1.115, 0.212, 12.419], [7.414, 4.981, 6.92], [7.634, 9.192, 10.705], [8.737, 8.818, 11.805], [7.271, 5.378, 19.622], [0.726, 5.874, 14.716], [7.238, 8.762, 19.174], [-0.132, 6.879, 17.256], [8.506, -0.154, 19.736], [6.487, 0.017, 18.209], [8.802, 7.66, 19.993], [5.606, 4.674, 16.795], [1.834, 2.581, 19.896], [5.052, 5.058, 19.469], [1.884, 9.315, 23.551], [5.524, 8.1, 19.971], [1.882, 2.631, 22.026], [2.617, 5.818, 14.494], [5.382, 7.88, 22.031], [0.095, 6.812, 19.297], [3.632, 6.476, 21.545], [5.307, 2.151, 19.866], [8.884, 9.311, 23.556], [7.132, 8.998, 21.738], [1.882, 1.255, 23.498], [7.054, 3.503, 18.709], [1.992, 1.943, 16.127], [3.634, -0.035, 23.123], [9.765, 5.16, 15.74], [5.23, 9.994, 16.458], [1.883, 6.505, 23.501], [0.133, 8.998, 21.735], [0.135, 6.477, 21.544], [4.783, 6.09, 14.458], [0.132, 3.748, 21.733], [5.382, 2.632, 22.026], [7.134, -0.036, 23.124], [1.88, 4.063, 23.552], [7.131, 6.478, 21.545], [2.025, -0.084, 19.541], [3.631, 1.227, 21.542], [7.133, 5.215, 23.124], [0.135, 1.226, 21.54], [8.883, 2.63, 22.025], [9.077, 2.396, 19.943], [5.384, 4.059, 23.555], [3.946, -0.031, 18.053], [3.632, 5.215, 23.126], [7.134, 1.226, 21.541], [2.363, 9.185, 17.798], [0.133, 5.214, 23.123], [8.883, 6.502, 23.498], [-0.002, 0.262, 19.669], [3.633, 3.749, 21.737], [-0.185, 3.882, 17.15], [8.883, 7.88, 22.03], [9.287, 5.098, 19.482], [3.636, 9.001, 21.734], [8.883, 1.25, 23.494], [8.279, 8.675, 17.225], [1.884, 7.881, 22.028], [3.417, 1.408, 19.368], [0.134, -0.035, 23.122], [1.913, 7.637, 19.979], [3.306, 6.232, 19.365], [9.476, 1.282, 15.608], [5.382, 9.309, 23.56], [5.962, 8.131, 16.026], [8.883, 4.061, 23.553], [0.192, 8.926, 18.695], [7.247, 1.52, 19.385], [0.131, 1.445, 18.128], [0.133, 3.546, 18.985], [5.384, 1.249, 23.493], [7.133, 3.749, 21.736], [5.38, 6.5, 23.5], [0.485, 1.1, 16.406], [2.377, 0.206, 13.41], [5.39, 2.038, 14.04], [3.243, 7.409, 17.812], [7.335, 7.257, 16.665], [2.168, 7.827, 13.81], [9.106, 4.042, 14.232], [0.736, 9.777, 16.457], [7.022, 6.771, 18.326], [3.31, 9.46, 15.935], [6.417, 3.607, 14.08], [10.008, 8.619, 17.052], [1.535, 5.215, 19.179], [3.139, 9.342, 14.146], [5.321, 3.796, 18.216], [8.02, 5.993, 15.813], [5.686, 7.639, 14.266], [2.667, 4.631, 16.148], [5.415, 4.59, 15.14], [8.221, 9.849, 14.259]]}, "run_times": ["melt and quench of 2 cells with the learned potential PET-MAD, 64 runs (164 atoms): 2,243 to 5,578 s each on 4 vCPUs (AMD EPYC, Intel Xeon).", "r²SCAN relaxation, 128 runs (164 atoms): 92 to 671 s each on 16 vCPUs (AMD EPYC, Intel Xeon).", "HSE06 single point, 4 runs (164 atoms): 344 to 856 s each on 16 vCPUs (AMD EPYC, Intel Xeon)."]}